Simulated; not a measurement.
{"formula": "Mg11Cu4In9", "space_group": "Cmmm", "property": "electric field gradients and quadrupole couplings", "method": {"name": "r²SCAN", "program": "dft", "known_error": "In our tests on 74 crystals, 83 quadrupole couplings of various elements lay typically 10% from the measured ones, and within 25% four times in five, though small ones can be far off."}, "notes": ["The gradients are for atoms at rest. Vzz is the tensor's principal value of largest size. A coupling is the size of eQVzz/h, for the isotope's tabulated quadrupole moment Q (Stone, IAEA, INDC(NDS)-0833, 2021). A site's number counts its element's sites in the structure's order.", "Spin–orbit coupling is left out, which can move the gradients at and beside In. In our tests it moved some heavy elements' by next to nothing, and Bi's in Bi₂Se₃ by over half."], "caution": "Some of these results are doubtful; see the notes after them.", "structure": {"cell": {"a": 13.485, "b": 20.123, "c": 3.604}, "sites": [["Mg", "2a", 0, 0, 0], ["Mg", "4g", 0.3132, 0, 0], ["Mg", "4i", 0, 0.158, 0], ["Mg", "4i", 0, 0.3745, 0], ["Mg", "8p", 0.2458, 0.1705, 0], ["Cu", "8q", 0.1488, 0.4001, 0.5], ["In", "2c", 0.5, 0, 0.5], ["In", "8q", 0.1102, 0.262, 0.5], ["In", "8q", 0.1469, 0.0746, 0.5]], "relaxed_in": "r²SCAN", "starting_structure": "a calculated one from the Alexandria database"}, "values": {"sites": {"Mg1": {"Vzz_1e21_V_per_m2": 0.35, "asymmetry": 0.5, "isotope": "25Mg", "quadrupole_coupling_size_MHz": 1.67, "highest_NQR_line_MHz": 0.481}, "Mg2": {"Vzz_1e21_V_per_m2": 1.04, "asymmetry": 0.59, "isotope": "25Mg", "quadrupole_coupling_size_MHz": 5.01, "highest_NQR_line_MHz": 1.42}, "Mg3": {"Vzz_1e21_V_per_m2": 0.52, "asymmetry": 0.08, "isotope": "25Mg", "quadrupole_coupling_size_MHz": 2.49, "highest_NQR_line_MHz": 0.747}, "Mg4": {"Vzz_1e21_V_per_m2": 1.11, "asymmetry": 0.66, "isotope": "25Mg", "quadrupole_coupling_size_MHz": 5.35, "highest_NQR_line_MHz": 1.5}, "Mg5": {"Vzz_1e21_V_per_m2": -0.45, "asymmetry": 0.45, "isotope": "25Mg", "quadrupole_coupling_size_MHz": 2.16, "highest_NQR_line_MHz": 0.624}, "Cu": {"Vzz_1e21_V_per_m2": 1.38, "asymmetry": 0.39, "Vzz_axis": "along c", "isotope": "63Cu", "quadrupole_coupling_size_MHz": 7.34, "highest_NQR_line_MHz": 3.76}, "In1": {"Vzz_1e21_V_per_m2": 12.2, "asymmetry": 0.01, "isotope": "115In", "quadrupole_coupling_size_MHz": 227, "highest_NQR_line_MHz": 37.8}, "In2": {"Vzz_1e21_V_per_m2": 6.38, "asymmetry": 0.99, "isotope": "115In", "quadrupole_coupling_size_MHz": 119, "highest_NQR_line_MHz": 18.2}, "In3": {"Vzz_1e21_V_per_m2": -7.47, "asymmetry": 0.7, "isotope": "115In", "quadrupole_coupling_size_MHz": 139, "highest_NQR_line_MHz": 22.3}}}, "ground_state": {"method": "r²SCAN", "program": "dft", "energy_above_hull_meV_per_atom": 25, "magnetic_order": "none"}, "notes_on_the_results": {"notes": ["At Cu, a coarser mesh of k-points changes the gradient by 9%.", "By Löwdin's projections, Cu's d orbitals hold 9.83 electrons, and dxy + dx²−y² − (dxz + dyz)/2 − dz² is −0.02, with z along the axis of Vzz. These counts move charge from anions to cations, so they compare only between sites with like neighbours, and to about 0.03 electron. A positive imbalance makes Vzz more positive, but uneven p orbitals, which aren't counted, often outweigh it.", "At Mg1, Mg2, Mg3, Mg4, Mg5, In1, In2 and In3, a coarser mesh of k-points may change the gradient by up to a quarter, or by 0.04 × 10²¹ V/m² where it is small.", "Where the asymmetry is near 1, Vzz's sign and axis say little."]}, "run_times": {"this_property": ["r²SCAN single point with electric field gradients, 2 runs (24 atoms): 30 s (432 k-points) and 31 s (192 k-points) on 16 vCPUs (AMD EPYC).", "r²SCAN single point (24 atoms, 176 k-points): 29 s on 16 vCPUs (AMD EPYC).", "Together these used 24 vCPU-minutes."]}}